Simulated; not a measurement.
{"formula": "HfAuZn2", "space_group": "Cmcm", "property": "Bader charges", "method": {"name": "r²SCAN, with Bader's analysis of the density", "program": "our DFT code", "known_error": "In our tests on over 100 crystals, our DFT code's and VASP's mean charges of an element differed by 0.01 e in the median, and by about 0.3 e at most, in perchlorates, where our DFT code's match a calculation with all the electrons."}, "notes": ["Sites are numbered by element in the order of the structure's list, and are given only where an element's atoms differ by 0.05 e or more.", "A Bader charge is not an oxidation state: in a salt it's usually smaller, and in an alloy it also counts how the atoms share the space.", "Our own script averages the atoms' charges, and gives any maximum of the density on a bond between two like atoms of a non-metal or metalloid to those atoms.", "Electrons between the atoms, as in an electride, count as an atom's unless the density has a maximum there.", "The values leave out spin–orbit coupling."], "structure": {"cell": {"a": 3.11, "b": 19.979, "c": 4.334}, "sites": [["Hf", "4c", 0, 0.0947, 0.25], ["Au", "4c", 0, 0.3425, 0.25], ["Zn", "4c", 0, 0.4716, 0.25], ["Zn", "4c", 0, 0.7313, 0.25]], "relaxed_in": "r²SCAN", "starting_structure": "a calculated one from the Alexandria database"}, "values": {"mean_charges_e": {"Hf": 1.51, "Au": -1.29, "Zn": -0.11}, "charges_of_unlike_sites_e": {"Zn1": -0.49, "Zn2": 0.27}, "mean_basin_volumes_Å3": {"Hf": 15.0, "Au": 22.5, "Zn": 14.9}}, "ground_state": {"method": "r²SCAN", "program": "our DFT code", "energy_above_hull_meV_per_atom": 35, "magnetic_order": "none"}, "run_times": {"this_property": ["Our DFT code, r²SCAN single point with Bader charges (8 atoms, 720 k-points): 58 s on 4 vCPUs (Intel Xeon)."]}}